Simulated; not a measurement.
{"formula": "Rh2CuSb", "space_group": "Fm-3m", "property": "orbital make-up of the electronic states", "method": {"name": "r²SCAN, with Löwdin's projections of the states", "program": "our DFT code", "known_error": "In our tests on 61 crystals, our DFT code and VASP agreed within 0.05 eV on a centre and 1 point on a share nine times in ten, but another choice of orbitals often changes a share by 10 to 60% of itself, and typically moves a centre by 0.1 eV, or by 0.3 for an early metal's d and 0.7 for a metal's p."}, "notes": ["Our DFT code projects the states on free atoms' orbitals, made orthogonal by Löwdin's method, and our own script averages over energy, so counts and shares are approximate.", "A shell's centre is the mean energy of the middle 80% of its filled states, over all its element's atoms, and its marks are the means around their 10% and 90% points. Its count includes its share of the bonds, so a formally empty shell has one too.", "Energies are from the Fermi level, and states are counted down to −12 eV, or −17 for Sb 5s and Sb 5p. A shell may have gaps between its marks, so its centre is a mean and needn't be a level. Weight in a distant band can pull a mark far out, and the centre too.", "Densities of states are of both spins, and are converged to about 5%, except beside narrow peaks and in dips. Those at the Fermi level are averaged over about 0.1 eV, so beside a steep edge they take in its tail.", "The rest of the states lies in shells that aren't named, such as most elements' outer s, or in no orbital, as between the atoms. Most metals' empty p shells aren't projected on, so their neighbours' counts and shares take in part of that weight.", "These states are calculated without spin–orbit coupling, which would split Sb 5p."], "caution": "The crystal's structure or ground state is in some doubt; see the notes after the results.", "structure": {"cell": {"a": 6.164}, "sites": [["Rh", "8c", 0.25, 0.25, 0.25], ["Cu", "4a", 0, 0, 0], ["Sb", "4b", 0.5, 0.5, 0.5]], "relaxed_in": "r²SCAN", "starting_structure": "a calculated one from the Materials Project"}, "values": {"filled_shells": {"Rh 4d": {"electrons_per_atom": 8.6, "centre_eV": -3.0, "lower_mark_eV": -5.5, "upper_mark_eV": -1.1}, "Cu 3d": {"electrons_per_atom": 9.8, "centre_eV": -2.81, "lower_mark_eV": -4.3, "upper_mark_eV": -1.5}, "Sb 5s": {"electrons_per_atom": 1.5, "centre_eV": -11.36, "lower_mark_eV": -12.1, "upper_mark_eV": -6.9}, "Sb 5p": {"electrons_per_atom": 3.2, "centre_eV": -5.46, "lower_mark_eV": -7.2, "upper_mark_eV": -2.2}}, "states_at_the_fermi_level_per_eV_per_atom": 0.67, "mean_states_per_eV_per_atom_in_ranges_from_the_fermi_level": {"−1.5 to 0 eV": 0.8, "−0.3 to 0 eV": 0.42, "0 to 0.3 eV": 0.72, "0 to 1.5 eV": 0.48}, "shares_at_the_fermi_level_percent": {"Rh 4d": 67, "Sb 5p": 17, "Cu 3d": 4, "Sb 5s": 2, "the rest": 10}, "states_at_the_fermi_level_per_eV_per_atom_of_its_element": {"Rh 4d": 0.9, "Cu 3d": 0.094, "Sb 5s": 0.055, "Sb 5p": 0.44}}, "ground_state": {"method": "r²SCAN", "program": "our DFT code", "energy_above_hull_meV_per_atom": 22, "magnetic_order": "ferromagnetic", "kind_of_order_is_decided_in_this_method": false}, "notes_on_the_results": {"notes": ["Within 1.5 eV of the Fermi level the density of states, per eV and atom and averaged over about 0.1 eV, is highest (1.79) at −1.20 eV. It stays above half of that from −1.78 to −1.02 eV, which reaches beyond those 1.5 eV. Within 1.5 eV of the Fermi level it is lowest (0.24) at −0.30 eV.", "The remaining notes are on the crystal's structure and ground state.", "The crystal lies 22 meV per atom above another structure of this formula, one from OQMD in space group I4/mmm.", "The magnetic order is undecided, since the lowest states are too close to rank with confidence. DFT often gives a metal weak moments that the real one lacks, so this one's may not be real."]}, "run_times": {"this_property": ["Our DFT code, r²SCAN single point with density of states (4 atoms, 10×10×10 k-mesh, 18×18×18 k-mesh for the density of states, spin-polarised): 30 s on 4 vCPUs (AMD EPYC)."]}}